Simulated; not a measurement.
{"formula": "Ti2CoSi2", "space_group": "C2/m", "property": "relaxed structure and formation energy", "method": {"name": "r²SCAN", "program": "dft", "known_error": "On magnetic metals in our tests, it missed measured formation enthalpies by 0.08 eV per atom and volumes by 2% on average. Its competing phases and elements may have used any of our builds. Put on one zero, their energies agreed within 0.13 meV per atom in nine of ten, but about one magnetic run in fifty ended in another state."}, "notes": ["A learned potential took the relaxation's first steps, and DFT finished it. No distortion of lower symmetry was looked for, except any that an order of spins or orbitals brings, so the crystal may be unstable against one.", "The hull is built from a list of measured and predicted phases of these elements, in the same method. Most of those were relaxed by a learned potential and then loosely by DFT, which in a few left the potential's cell as it was.", "In our tests the cohesive energies of 22 transition metals missed by 0.4 eV per atom on average, and a compound carries its elements' errors in proportion.", "The states at the Fermi level are averaged over about 0.1 eV.", "A label such as Ti1 counts that element's sites, in the structure's order.", "The formation energy is relative to ω-Ti (lower in r²SCAN than its usual form), ferromagnetic fcc Co (lower in r²SCAN than its usual form) and diamond Si.", "Our list of phases has no other structure of this formula, so none was compared.", "r²SCAN puts the magnetic metals Cr, Fe and Co too low in energy beside many of their compounds, so one that has been made can seem unstable, most of all where that element is among its competing phases. In our tests, the formation energies of CoSb, Co₂P, Zr₂Co, HfCo₂, FeGe, FeSi and Cr₃Si lay about 0.1 to 0.2 eV per atom above measured ones, but those of Pt's alloys with Cr or Fe (CrPt₃, FePt, FePt₃ and Fe₃Pt) lay about as far below.", "r²SCAN can give a metal moments that are too large, or that the real one lacks, and can choose the wrong order."], "values": {"formation_energy_eV_per_atom": -0.753, "energy_above_hull_meV_per_atom": 23, "cohesive_energy_eV_per_atom": 5.44, "band_gap_eV": 0.0, "states_at_fermi_level_per_eV_per_atom": 0.47, "unenhanced_sommerfeld_coefficient_mJ_per_K2_per_mol_of_atoms": 1.12, "density_g_per_cm3": 5.08, "volume_Å3_per_atom": 13.78, "magnetic_order": "antiferromagnetic", "kind_of_order_is_decided_in_this_method": true, "net_moment_μB_per_formula_unit": 0.0, "dimensions_of_bonding": 3, "is_polar": false, "nearest_neighbours_Å": {"Co–Si": 2.19, "Ti–Si": 2.56}, "neighbours": {"Ti1": "7 Si at 2.56 to 3.04 Å, 4 Co (2 at 2.69, 1 at 2.73 and 1 at 2.82 Å) and 5 Ti at 3.07 to 3.33 Å", "Ti2": "6 Si at 2.56 to 2.76 Å, 2 Co at 2.96 Å and 7 Ti at 3.02 to 3.33 Å", "Co": "4 Si (2 at 2.19, 1 at 2.26 and 1 at 2.30 Å), 6 Ti at 2.69 to 2.96 Å and 2 Co at 2.80 Å", "Si1": "3 Co (2 at 2.19 and 1 at 2.26 Å), 1 Si at 2.37 Å and 5 Ti (1 at 2.56, 2 at 2.67 and 2 at 2.73 Å)", "Si2": "1 Co at 2.30 Å, 1 Si at 2.39 Å and 7 Ti at 2.56 to 2.76 Å"}, "lowest_mixture_of_other_formulas": [{"formula": "TiCoSi", "space_group": "Pnma", "share_of_atoms": 0.6, "formation_energy_eV_per_atom": -0.762, "structure_is_from": "the Materials Project"}, {"formula": "TiSi", "space_group": "Pnma", "share_of_atoms": 0.4, "formation_energy_eV_per_atom": -0.796, "structure_is_from": "the Materials Project"}], "energy_above_that_mixture_meV_per_atom": 23}, "structure": {"cell": {"a": 9.369, "b": 3.753, "c": 8.889, "beta": 118.12}, "sites": [["Ti", "4i", 0.0007, 0, 0.173], ["Ti", "4i", 0.1825, 0, 0.5978], ["Co", "4i", 0.2792, 0, 0.1285], ["Si", "4i", 0.3567, 0, 0.9228], ["Si", "4i", 0.4792, 0, 0.6228]], "relaxed_in": "r²SCAN", "before_relaxation": {"source": "a calculated one from the Alexandria database", "space_group": "C2/m", "cell": {"a": 9.47, "b": 3.743, "c": 8.92, "beta": 118.15}, "sites": [["Ti", "4i", 0.0015, 0, 0.1733], ["Ti", "4i", 0.1837, 0, 0.5991], ["Co", "4i", 0.2805, 0, 0.1282], ["Si", "4i", 0.358, 0, 0.9226], ["Si", "4i", 0.4785, 0, 0.6223]]}}, "notes_on_the_results": {"notes": ["The relaxed crystal is itself among the listed phases, one built by analogy with a form of Zr₂CoSi₂."]}, "run_times": {"relaxation_and_ground_state": ["The learned potential PET-OMat, first guess at the structure, which DFT may not use (10 atoms): 10 s on 4 vCPUs (AMD EPYC).", "r²SCAN single point, 2 runs (10 atoms): 12 s (288 k-points, light settings) and 18 s (80 k-points, spin-polarised) on 4 vCPUs (AMD EPYC).", "r²SCAN single point, 16 runs (spin-polarised): from 7 s (10 atoms, 288 k-points, light settings) to 40 s (20 atoms, 400 k-points) on 16 vCPUs (AMD EPYC), summing to 6.0 min.", "r²SCAN relaxation, 2 runs (spin-polarised, 6 steps): 23 s (10 atoms, 288 k-points) and 28 s (20 atoms, 144 k-points) on 16 vCPUs (AMD EPYC).", "r²SCAN single point, 2 runs (20 atoms, spin-polarised, light settings): 88 s (150 k-points) and 1.9 min (144 k-points) on 16 vCPUs.", "r²SCAN single point with band energies (20 atoms, 400 k-points, bands at 232 k-points, spin-polarised): 67 s on 16 vCPUs (AMD EPYC).", "Together these used 3.1 vCPU-hours."]}}